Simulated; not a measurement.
{"formula": "Cu2MgTiS4", "space_group": "I-42m", "property": "point defect", "of": {"defect": "Ni on Mg's site"}, "method": {"name": "DD-RSH-CAM supercell at one k-point, with the atoms held where r²SCAN left them after a search in PBEsol, and corrected for its size", "program": "VASP 6.6.1, with our DFT code for the band gap and the permittivities, and pydefect 0.10.1 for the correction", "known_error": "Only four levels of V to Ni in semiconductors were checked, which were 0.5 eV from measured ones on average and up to 1.2."}, "notes": ["Charges from +2 to −2 were calculated, in a supercell of 48 atoms whose images lie 10.1 Å apart. There, at one mean-value k-point, away from Γ, VASP relaxed 23 defect structures with PBEsol, and then, with r²SCAN, the best at each charge that the defect held. A relaxation stops, often at its first step in the second functional, once it is predicted to gain under 4 meV more in the first or 8 meV in the second, and that gain is counted. One that runs out of steps may have up to 50 meV left. The size correction (after Kumagai and Oba) uses a static permittivity of 11.0 to 13.0 by axis.", "Where Ni has a partly filled d or f shell, its levels are less sure, since its structures and spins come from semilocal functionals, and a hybrid too can misplace such a shell.", "An electron that might trap itself beside it wasn't sought. Only the nearest neighbours are listed, so longer bonds may be left out.", "The remaining notes are on the crystal's structure and ground state.", "r²SCAN puts Cu's and Ag's filled d levels too high, so such a compound's gap is typically 0.6 to 1.1 eV too narrow, and can close."], "caution": "Some of these results are doubtful; see the notes after them.", "structure": {"cell": {"a": 5.466, "c": 10.481}, "sites": [["Cu", "4d", 0, 0.5, 0.25], ["Mg", "2a", 0, 0, 0], ["Ti", "2b", 0, 0, 0.5], ["S", "8i", 0.2373, 0.2373, 0.3694]], "relaxed_in": "r²SCAN", "starting_structure": "a calculated one from the Alexandria database"}, "values": {"host_band_gap_eV": 2.63, "stable_charges": [1, 0], "transition_levels": [{"charges": "+1/0", "above_valence_band_eV": 0.63, "below_conduction_band_eV": 2.0}]}, "ground_state": {"method": "r²SCAN", "program": "our DFT code", "energy_above_hull_meV_per_atom": 45, "magnetic_order": "none"}, "notes_on_the_results": {"notes": ["VASP then ran DD-RSH-CAM on four of the defect's structures and on the perfect cell, with the atoms held. Those are the states that were stable in r²SCAN or might become so, with any other spin that lay lowest in PBEsol but that neither of the two could hold, and the hybrid hasn't tested any other charge. The valence-band top is the perfect cell's highest level, moved by r²SCAN's step from its k-point to the true top, and the gap of 2.6 eV is DD-RSH-CAM's by our DFT code. DD-RSH-CAM's share of exact exchange falls from 100% at short range to 11% at long range, which is the inverse of the crystal's electronic permittivity, and is half way between at 0.4 Å. Where a band edge is made of d levels whose shell isn't full, DD-RSH-CAM's gap can be far too wide: by 1 to 3 eV in the monoxides from MnO to NiO (Liu et al., 2020, J. Phys.: Condens. Matter 32, 015502). In our tests it is 0.7 eV too wide in TiO₂, whose shell is empty, and in LiCoO₂, whose cobalt has no moment, it is 6.5 eV where HSE06 gives 4.2. In our tests DD-RSH-CAM gives Cu₂O its measured gap, but makes those of CuCl, CuBr and CuI 0.5 to 0.8 eV too wide.", "As the Fermi level rises through the gap, the defect's charge goes from +1 to 0. (+1/0) lies 0.63 eV above the valence-band top and 2.00 eV below the conduction-band bottom. No negative state was found to be stable in the gap (though the crossing (0/−1) lies only 0.03 eV inside the conduction band).", "Counting from the valence-band top, the study from r²SCAN's energies, in HSE06's gap of 1.9 eV, has (0/−1) at 1.26 eV. That puts (0/−1) 0.69 eV below HSE06's conduction-band bottom.", "At a charge of 0, with two unpaired electrons and 94% of the atoms' spin on one Ni, it has 4 S at 2.29 Å, where Mg had 4 S at 2.45 Å. At a charge of +1, with three unpaired electrons and 94% of the atoms' spin on one Ni and one Cu, it has 4 S at 2.28 Å, where Mg had 4 S at 2.45 Å.", "At a charge of +1, DD-RSH-CAM leaves a force of 0.9 eV/Å, net of any in the perfect cell, on an atom, so that state might gain up to some tenths of an eV by relaxing."]}, "run_times": {"this_property": ["Our DFT code, r²SCAN DFPT permittivity and Born charges with their ground state (8 atoms, 147 k-points, further k-points of its own for the field's response): 13 s on 16 vCPUs (Intel Xeon).", "Our DFT code, RPA@r²SCAN dielectric matrix at one q-point with its ground state (8 atoms, 4 k-points, 653 empty bands, 150 eV screening cutoff): 14 s on 16 vCPUs (Intel Xeon).", "Our DFT code, DD-RSH-CAM single point (8 atoms, 5×5×5 k-mesh): 70 s on 16 vCPUs (Intel Xeon).", "Our DFT code, DD-RSH-CAM's screened stand-in single point with band energies (8 atoms, 5×5×5 k-mesh, bands at 4 k-points): 83 s on 16 vCPUs (Intel Xeon).", "Our DFT code, r²SCAN single point (8 atoms, 75 k-points): 9 s on 4 vCPUs (Intel Xeon).", "Our DFT code, HSE06 single point with band energies (8 atoms, 5×5×5 k-mesh, bands at 4 k-points): 45 s on 16 vCPUs (AMD EPYC).", "Our DFT code, r²SCAN single point with band energies (8 atoms, 147 k-points, bands at 4 k-points): 10 s on 4 vCPUs (Intel Xeon).", "Our DFT code, r²SCAN DFPT Γ-point phonons, permittivity and Born charges with their ground state (8 atoms, 147 k-points, further k-points of its own for the field's response): 55 s on 16 vCPUs (Intel Xeon).", "pydefect, finite-size charge corrections, 25 runs: 2 to 3 s each on 4 vCPUs, summing to 52 s.", "Its runs, timed or not, include those on the perfect crystal, and the semilocal search for the defect's structures."]}}